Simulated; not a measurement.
{"formula": "BaMg9Au3", "space_group": "C2/m", "property": "optical response and colour of a metal", "method": {"name": "r²SCAN", "program": "dft", "known_error": "In our tests on 21 metals, its reflectance near 633 nm missed the measured one by 4 percentage points in the median, but by 19 to 28 in copper, TiN and AuAl₂, and in an earlier test by 38 in VN."}, "notes": ["The spectrum is that of independent particles, without local fields or spin–orbit coupling. The free electrons' damping isn't calculated, but taken as 0.1 eV. The transitions between bands are smeared by 0.1 eV, and their lifetimes, which would smooth peaks and dips, are left out.", "A reflectance is a flat surface's at normal incidence, and the colour is that of its mirror reflection in daylight. They and ε are means over polarisations. The film is free-standing and has that mean ε, and the sunlight is AM1.5G. The sphere is far smaller than the wavelength, and a value for a range is a mean over photon energy.", "r²SCAN puts the filled d bands of Au too high, so any transitions from them begin too low, in a true metal by some tenths of an eV.", "The lowest plasmon is taken as the first energy at which ε₁ rises through zero with an ε₂ under 2, or under 5 if that zero is sharp. The strongest peak of energy loss can lie far higher. Over 8 eV ε₁ often grazes zero, so the plasmon can be many eV wide, and another zero could have counted. Its energy hasn't been tested against measurement."], "values": {"unscreened_plasma_energy_of_free_electrons_eV": 4.15, "least_unscreened_plasma_energy_over_polarisations_eV": 3.77, "polarisation_of_plasmon_and_onset": "in the direction in which the crystal conducts best", "lowest_plasmon_eV": 9.69, "interband_onset_eV": null, "reflectance_percent": {"450 nm": 70, "550 nm": 73, "633 nm": 73, "650 nm": 74}, "permittivity_at_633_nm": {"ε1": -16, "ε2": 16}, "interband_ε2": {"0.5 eV": 131, "0.75 eV": 73, "1 eV": 46, "1.25 eV": 32, "1.5 eV": 24, "2 eV": 15, "3 eV": 6.6, "5 eV": 2.8}, "plasmonic_quality_−ε1/ε2_at_633_nm": 1.0, "colour_CIELAB": {"L*": 88, "a*": 0, "b*": 2, "C*": 2}, "sunlight_absorbed_by_an_opaque_piece_percent": 24, "daylight_through_a_10_nm_film_percent": 27, "width_of_hyperbolic_range_eV": 0.0, "absorption_of_a_small_sphere_in_water_um2_per_um3": {"400 to 700 nm": 17, "700 to 1350 nm": 3.3}, "mean_interband_ε2_from_800_to_2500_nm": 54}, "structure": {"cell": {"a": 5.645, "b": 14.567, "c": 7.373, "beta": 109.02}, "sites": [["Ba", "2a", 0, 0, 0], ["Mg", "2c", 0, 0, 0.5], ["Mg", "8j", 0.0905, 0.386, 0.2216], ["Mg", "8j", 0.1504, 0.1812, 0.3379], ["Au", "2d", 0, 0.5, 0.5], ["Au", "4e", 0.25, 0.25, 0]], "relaxed_in": "r²SCAN", "starting_structure": "a calculated one from the Alexandria database"}, "ground_state": {"method": "r²SCAN", "program": "dft", "energy_above_hull_meV_per_atom": 86, "magnetic_order": "none"}, "notes_on_the_results": {"notes": ["The free electrons' plasma energy is 4.15 eV (4.5 perpendicular to the bc plane, 4.1 along c and 3.8 along b). The plasmon is given for light polarised in the direction in which the crystal conducts best. With the transitions between bands, the lowest plasmon lies at 9.69 eV, where that polarisation's ε₁ rises through zero and ε₂, with the free electrons' part, is 0.86.", "For light polarised in the direction in which the crystal conducts best, the ε₂ of the transitions between bands is already over 1 at 0.3 eV, the lowest energy that is looked at, so no onset is given. A clear window, in which it stays under 1 just above the plasmon, is looked for only where the plasmon lies under 5 eV.", "At 633 nm, by axis, ε is −21 + 14i at 35° from c, −14 + 16i at 54° from a and −13 + 17i along b. Depending on the polarisation, the reflectance runs from 69 to 80%, a contrast of 10 points by the unrounded values.", "The absorption of a small sphere of it in water has no strong, clear peak between 0.5 and 5 eV, but rises to 177 μm² per μm³ by 5 eV. The sphere's plasmon needs ε₁ near −3.5 and a small ε₂."]}, "run_times": {"this_property": ["r²SCAN single point with independent-particle optics (13 atoms, 240 k-points, 166 bands, k·p interpolation between the k-points): 53 s on 16 vCPUs (AMD EPYC)."]}}